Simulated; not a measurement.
{"formula": "Sr2MnHfS5", "space_group": "Cmc2_1", "property": "Bader charges", "method": {"name": "r²SCAN, with Bader's analysis of the density", "program": "our DFT code", "known_error": "In our tests on over 100 crystals, our DFT code's and VASP's mean charges of an element differed by 0.01 e in the median, and by about 0.3 e at most, in perchlorates, where our DFT code's match a calculation with all the electrons."}, "notes": ["Sites are numbered by element in the order of the structure's list, and are given only where an element's atoms differ by 0.05 e or more.", "A Bader charge is not an oxidation state: in a salt it's usually smaller, and in an alloy it also counts how the atoms share the space.", "Our own script averages the atoms' charges, and gives any maximum of the density on a bond between two like atoms of a non-metal or metalloid to those atoms.", "The values leave out spin–orbit coupling.", "The remaining notes are on the crystal's structure and ground state.", "r²SCAN can choose the wrong magnetic order, or give one to a crystal that really has none."], "caution": "The crystal's structure or ground state is in some doubt; see the notes after the results.", "values": {"mean_charges_e": {"Sr": 1.55, "Mn": 1.18, "Hf": 2.26, "S": -1.31}, "charges_of_unlike_sites_e": {"S1": -1.25, "S2": -1.31, "S3": -1.29, "S4": -1.35, "S5": -1.36}, "mean_basin_volumes_Å3": {"Sr": 18.7, "Mn": 13.1, "Hf": 12.5, "S": 29.2}}, "structure": {"cell": {"a": 3.903, "b": 17.074, "c": 12.56}, "sites": [["Sr", "4a", 0, 0.1006, 0], ["Sr", "4a", 0, 0.1276, 0.3618], ["Mn", "4a", 0, 0.4412, 0.2281], ["Hf", "4a", 0, 0.2136, 0.6496], ["S", "4a", 0, 0.0641, 0.6208], ["S", "4a", 0, 0.2787, 0.0122], ["S", "4a", 0, 0.302, 0.286], ["S", "4a", 0, 0.3579, 0.6728], ["S", "4a", 0, 0.5009, 0.3945]], "relaxed_in": "r²SCAN", "starting_structure": "a calculated one from the Alexandria database"}, "ground_state": {"method": "r²SCAN", "program": "our DFT code", "energy_above_hull_meV_per_atom": 24, "magnetic_order": "antiferromagnetic"}, "notes_on_the_results": {"notes": ["The remaining notes are on the crystal's structure and ground state.", "Without a U, the gap in r²SCAN of a compound with moments on an open d shell can be several times too narrow."]}, "run_times": {"this_property": ["Our DFT code, r²SCAN single point with Bader charges (36 atoms, 48 k-points, spin-polarised): 2.5 min on 16 vCPUs (AMD EPYC)."]}}